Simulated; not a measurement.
{"formula": "V2CrNi9", "space_group": "P4/mmm", "property": "magnetocrystalline anisotropy and orbital moments", "method": {"name": "r²SCAN with spin–orbit coupling, in the projected form, by second variation, summed by tetrahedra", "program": "dft", "known_error": "On 20 ferromagnetic metals in our tests, given their measured structures and orders, it had the measured easy direction for 16 and the anisotropy constant within a factor of two for 10, but another order can reverse its sign. r²SCAN has no unique form for spins that can tilt. On 60 random magnets with small cells, in the DFT code but with smearing, older PAW data and coarser k-meshes, the spin–orbit part in its multicollinear form, which we trust less, differed from the projected form's by a median of 21%, and had the other sign for 6. In the projected form, second variation came within 10% of self-consistent runs for 56 of the 58 of those that had both."}, "notes": ["The anisotropy is for 0 K, and includes the dipolar energy. We haven't tested the orbital moments against measurements.", "An element's sites are numbered as they come in the structure.", "The remaining notes are on the crystal's structure and ground state.", "r²SCAN puts the magnetic metals Cr, Fe and Co too low in energy beside many of their compounds, so one that has been made can seem unstable, most of all where that element is among its competing phases.", "r²SCAN can give a metal moments that are too large, or that the real one lacks, and can choose the wrong order."], "values": {"anisotropy_constant_MJ_per_m3": -0.2, "anisotropy_energy_meV_per_magnetic_atom": -0.17, "easy_plane_at_right_angles_to": "c", "direction_is_clear_of_the_k_point_error": true, "field_that_turns_it_out_of_the_plane_T": 1.3, "spin_magnetisation_T": 0.38, "orbital_moments_μB": {"spins along c": {"V": -0.01, "Cr": 0.004, "Ni1": -0.01, "Ni2": 0.006, "Ni3": 0.002, "Ni4": -0.006}, "spins along a": {"V": -0.009, "Cr": 0.002, "Ni1": -0.008, "Ni2": 0.006, "Ni3": 0.003, "Ni4": -0.007}}}, "structure": {"cell": {"a": 3.535, "c": 10.553}, "sites": [["V", "2g", 0, 0, 0.3296], ["Cr", "1a", 0, 0, 0], ["Ni", "1c", 0.5, 0.5, 0], ["Ni", "2e", 0, 0.5, 0.5], ["Ni", "2h", 0.5, 0.5, 0.3369], ["Ni", "4i", 0, 0.5, 0.1729]], "relaxed_in": "r²SCAN", "starting_structure": "a calculated one from the Alexandria database"}, "ground_state": {"method": "r²SCAN", "program": "dft", "energy_above_hull_meV_per_atom": 28, "magnetic_order": "ferromagnetic"}, "notes_on_the_results": {"notes": ["Spin–orbit coupling is added to the collinear state by second variation. In r²SCAN the spin moments within atomic spheres are V 0.52, Cr 2.97, Ni1 0.05, Ni2 −0.06 μB. The magnetic atoms are taken to be those of Cr.", "The spins lie in the plane at right angles to c. Along c they cost 0.167 meV per magnetic atom more, so K = −0.203 MJ/m³, to within about 0.026 from the k-points and how they are summed.", "In meV per magnetic atom, the energy along a less that along c is made of −0.081 from spin–orbit coupling in second variation with smearing, −0.043 from removing the smearing and −0.044 from the dipolar fields between the atoms (without a sample's shape). Half the change in each element's spin–orbit energy is V +0.005, Cr −0.011, Ni −0.076. That splits what two elements cause together equally between them, and would add up to the first part if second order were exact. The shares leave out what removing the smearing adds, so they are at best a rough guide to which element causes the anisotropy.", "Orbital moments are means over a site's atoms, projected on orthogonalised (Löwdin) atomic orbitals, in second variation, and positive where parallel to the atom's spin.", "As a magnet it has no easy axis, and so no magnetic hardness.", "The dipolar part is summed over the spin density of the run without spin–orbit coupling. It leaves out each atom's field on itself, taking an atom to be all the points that lie nearest to it. With touching spheres as the atoms, it would be −0.043 meV per magnetic atom, in place of −0.044.", "In its projected form, r²SCAN sees the spin density only along the direction that is being tested, so a tilt of the spins away from that direction has no exchange field.", "The finest k-mesh has 2,304 points. The directions' energies are summed on it by tetrahedra, which have no smearing but converge more slowly with the k-mesh. The density, the spin and orbital moments and the elements' shares have a Gaussian smearing of 0.1 eV. The PAW data and the cutoff, of 528 eV, are the defaults of the DFT code."]}, "run_times": {"this_property": ["r²SCAN single point (12 atoms, 288 k-points, spin-polarised): 54 s on 4 vCPUs (Intel Xeon).", "NumPy and SciPy, dipolar sum over the spin density: 10 s on 4 vCPUs (Intel Xeon).", "r²SCAN single point with force-theorem magnetic anisotropy, continued from the converged state (12 atoms, 288 k-points, 2,304-point k-mesh for the non-self-consistent bands, spin-polarised): 8.6 min on 4 vCPUs (Intel Xeon).", "Together these used 39 vCPU-minutes."]}}